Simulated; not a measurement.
{"formula": "BaSn2IF5", "space_group": "Pmma", "property": "electric field gradients and quadrupole couplings", "method": {"name": "r²SCAN", "program": "dft", "known_error": "In our tests on 74 crystals, 83 quadrupole couplings of various elements lay typically 10% from the measured ones, and within 25% four times in five, though small ones can be far off."}, "notes": ["The gradients are for atoms at rest. Vzz is the tensor's principal value of largest size. A coupling is the size of eQVzz/h, for the isotope's tabulated quadrupole moment Q (Stone, IAEA, INDC(NDS)-0833, 2021). A site's number counts its element's sites in the structure's order.", "Spin–orbit coupling is left out, which can move the gradients at and beside Sn and I. In our tests it moved some heavy elements' by next to nothing, and Bi's in Bi₂Se₃ by over half.", "The remaining notes are on the crystal's structure and ground state.", "The gap of a halide in r²SCAN is typically 25 to 35% too narrow, by our tests.", "With spin–orbit coupling a gap in r²SCAN is usually too narrow, so it needn't be nearer the real one than the gap without."], "caution": "Some of these results are doubtful; see the notes after them.", "values": {"sites": {"Ba": {"Vzz_1e21_V_per_m2": -8.47, "asymmetry": 0.37, "isotope": "137Ba", "quadrupole_coupling_size_MHz": 48.3, "highest_NQR_line_MHz": 24.7}, "Sn": {"Vzz_1e21_V_per_m2": -18.0, "asymmetry": 0.02}, "I": {"Vzz_1e21_V_per_m2": 4.43, "asymmetry": 0.9, "Vzz_axis": "along a", "isotope": "127I", "quadrupole_coupling_size_MHz": 73.7, "highest_NQR_line_MHz": 19.8}, "F1": {"Vzz_1e21_V_per_m2": 5.88, "asymmetry": 0.85}, "F2": {"Vzz_1e21_V_per_m2": 5.55, "asymmetry": 0.62}, "F3": {"Vzz_1e21_V_per_m2": 7.59, "asymmetry": 0.11}}}, "structure": {"cell": {"a": 9.259, "b": 4.251, "c": 9.384}, "sites": [["Ba", "2e", 0.25, 0, 0.0307], ["Sn", "4j", 0.0386, 0.5, 0.7084], ["I", "2e", 0.25, 0, 0.4233], ["F", "2f", 0.25, 0.5, 0.8372], ["F", "4i", 0.0597, 0, 0.8096], ["F", "4j", 0.0975, 0.5, 0.1159]], "relaxed_in": "r²SCAN", "starting_structure": "a calculated one from the Open Quantum Materials Database"}, "ground_state": {"method": "r²SCAN", "program": "dft", "energy_above_hull_meV_per_atom": 0, "magnetic_order": "none"}, "notes_on_the_results": {"notes": ["By Löwdin's projections, I's p orbital along the axis of Vzz holds 1.78 electrons, and the two across it 1.81 each on average. These counts move charge from anions to cations, so they compare only between sites with like neighbours, and to about 0.03 electron. In our tests an imbalance of under 0.2 electron followed the gradient poorly.", "Where the asymmetry is near 1, Vzz's sign and axis say little."]}, "run_times": {"this_property": ["r²SCAN single point with electric field gradients (18 atoms, 108 k-points): 25 s on 4 vCPUs (AMD EPYC).", "r²SCAN single point (18 atoms, 108 k-points): 34 s on 4 vCPUs (AMD EPYC).", "Together these used 3.9 vCPU-minutes."]}}